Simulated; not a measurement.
{"formula": "Sr3Cu2Sc2O5S2", "space_group": "I4/mmm", "property": "surface energy and band edges", "of": {"face": "(1 0 1)", "termination": "half a plane of Sr, with O at 0.35 Å beneath it as cut"}, "method": {"name": "r²SCAN on a slab, with HSE06 for the band edges that are marked so", "program": "dft", "known_error": "In our tests on ten faces, ionisation energies were on average 0.4 eV off in HSE06 and 0.8 in r²SCAN, and up to 1.1 and 1.7 too low (MgO), and seven faces' affinities 0.3 and 0.4 eV off on average, and up to 0.9 and 1.2; the surface energy is untested."}, "notes": ["The band edges are the crystal's own, and leave out the face's states in the gap.", "The cut leaves half of one plane on each side, and a face that ends in a whole plane can have very different values.", "The cut breaks 15.0 Sr–O (2.53 to 3.03 Å), 7.5 Sr–S (3.21 Å), 3.7 Cu–S (2.42 Å) and 3.7 Sc–O (2.05 Å) bonds per nm², besides 3.7 Cu–Cu (2.88 Å) contacts, for the two new faces together.", "The slab is bare and stoichiometric. A learned potential (PET-OMat) chose its cut and starting positions, from which r²SCAN relaxed it, with its middle held. A reconstruction may have been missed.", "The remaining notes are on the crystal's structure and ground state.", "r²SCAN puts Cu's and Ag's filled d levels too high, so such a compound's gap is typically 0.8 to 1.5 eV too narrow, and can close."], "caution": "Some of these results are doubtful; see the notes after them.", "structure": {"cell": {"a": 4.068, "c": 25.936}, "sites": [["Sr", "2a", 0, 0, 0], ["Sr", "4e", 0, 0, 0.1445], ["Cu", "4d", 0, 0.5, 0.25], ["Sc", "4e", 0, 0, 0.4237], ["O", "2b", 0, 0, 0.5], ["O", "8g", 0, 0.5, 0.0864], ["S", "4e", 0, 0, 0.3009]], "relaxed_in": "r²SCAN", "starting_structure": "a measured one from the Crystallography Open Database", "slab": {"atoms": 140, "thickness_A": 20.1, "surface_cell": {"a": 8.14, "b": 13.28, "gamma": 98.8}}}, "values": {"surface_energy_J_per_m2": 0.95, "ionisation_energy_eV": 3.11, "electron_affinity_eV": 0.85, "ionisation_energy_hse06_eV": 3.71, "electron_affinity_hse06_eV": 0.62, "gap_at_face_eV": 1.96, "empty_surface_states_below_conduction_bottom_eV": 0.3, "tensile_surface_stress_averaged_over_directions_N_per_m": 0.8, "outer_atoms_move_out_from_slab_middle_A": {"Sr": -0.44}}, "ground_state": {"method": "r²SCAN", "program": "dft", "energy_above_hull_meV_per_atom": 46, "magnetic_order": "none"}, "notes_on_the_results": {"notes": ["The lowest of the face's empty states lies only 1.15 eV under the vacuum level, and so may reach well outside the face.", "Another cut of this face gives 0.88 J/m², as the mean of its two sides."]}, "run_times": {"this_property": ["The learned potential PET-OMat, first guess at the structure, which DFT may not use (14 atoms): 10 s on 4 vCPUs (AMD EPYC).", "The learned potential PET-OMat, screening and relaxations of candidate slabs, 3 runs (at most 128 atoms): from 2.5 min (1 face) to 7.7 min (14 faces) on 16 vCPUs, summing to 13 min.", "r²SCAN relaxation in a fixed cell (28 atoms, 9 k-points, cell with vacuum, 5 steps): 51 s on 4 vCPUs (Intel Xeon Platinum 8375C).", "r²SCAN relaxation in a fixed cell (84 atoms, 4 k-points, cell with vacuum, 7 steps): 7 s on one H100 GPU.", "r²SCAN single point, 4 runs: from 27 s (28 atoms, 32 k-points) to 44 s (28 atoms, 16 k-points, cell with vacuum) on 4 vCPUs, summing to 2.3 min.", "r²SCAN single point (84 atoms, 6 k-points, cell with vacuum): 48 s on 16 vCPUs (AMD EPYC).", "r²SCAN relaxation in a fixed cell, 8 runs (cell with vacuum): from 14 s (56 atoms, 9 k-points, 6 steps) to 8.1 min (140 atoms, 4 k-points, 7 steps) on 16 vCPUs, summing to 20 min.", "r²SCAN single point, 12 runs (cell with vacuum): from 14 s (42 atoms, 10 k-points) to 2.5 min (140 atoms, 6 k-points) on 16 vCPUs, summing to 11 min.", "r²SCAN single point, 5 runs: from 13 s (14 atoms, 70 k-points) to 47 s (42 atoms, 3 k-points, cell with vacuum) on 4 vCPUs, summing to 2.3 min.", "r²SCAN single point with band energies, 5 runs (cell with vacuum): from 76 s (56 atoms, 16 k-points, bands at 28 k-points) to 5.3 min (140 atoms, 6 k-points, bands at 17 k-points) on 16 vCPUs, summing to 12 min.", "r²SCAN single point with band energies (14 atoms, 49 k-points, bands at 1 k-point): 5 s on 4 vCPUs (AMD EPYC).", "HSE06 single point, 6 runs: from 18 s (14 atoms, 49 k-points) to 3.0 min (84 atoms, 2 k-points, cell with vacuum) on 16 vCPUs, summing to 8.8 min.", "Together these used 18 vCPU-hours and 7 s of an H100.", "These runs were for 5 cuts of its faces together."]}}